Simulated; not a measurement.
{"formula": "C9H8O4S", "space_group": "P-1", "property": "doping limits", "method": {"name": "r²SCAN+rVV10 supercells of the charged native defects, at one k-point, corrected for their size, and set against HSE06's band edges", "program": "VASP 6.6.1, with our DFT code for the band edges and the permittivity, and pydefect 0.10.1 for the correction", "known_error": "Where two crystals' limits differed by 0.75 eV or more, the one with the lower value had reached the higher measured carrier density in 26 of 26 p-type pairs, mostly against three oxides, and 36 of 47 n-type ones, and in wide gaps the limits can be too hopeful by 0.7 eV or more."}, "notes": ["A limit is the Fermi level at which the first of these native defects costs nothing, and says nothing of whether a dopant dissolves or is shallow.", "The remaining notes are on the crystal's structure and ground state.", "In a crystal of molecules, the gap in r²SCAN+rVV10 was typically 35 to 45% narrower than by G₀W₀ in our tests."], "caution": "Some of these results are doubtful; see the notes after them.", "values": {"host_band_gap_eV": 3.33, "p_type_limit_above_valence_band_eV": null, "n_type_limit_below_conduction_band_eV": 0.74, "growth_for_these_limits": "the one that needs the least gas"}, "structure": {"cell": {"a": 4.93, "b": 9.193, "c": 10.487, "alpha": 69.69, "beta": 80.23, "gamma": 78.25}, "sites": [["C", "2i", 0.0872, 0.4215, 0.276], ["C", "2i", 0.0892, 0.2974, 0.7901], ["C", "2i", 0.0874, 0.7147, 0.2957], ["C", "2i", 0.0865, 0.4475, 0.8001], ["C", "2i", 0.2469, 0.9794, 0.8264], ["C", "2i", 0.2593, 0.4361, 0.3607], ["C", "2i", 0.2587, 0.584, 0.369], ["C", "2i", 0.2612, 0.4692, 0.8898], ["C", "2i", 0.3555, 0.9956, 0.6797], ["H", "2i", 0.0314, 0.9586, 0.8485], ["H", "2i", 0.0823, 0.3081, 0.2672], ["H", "2i", 0.102, 0.8265, 0.3043], ["H", "2i", 0.3718, 0.8754, 0.8904], ["H", "2i", 0.3023, 0.9407, 0.5266], ["H", "2i", 0.3931, 0.3339, 0.4188], ["H", "2i", 0.3944, 0.6006, 0.4322], ["H", "2i", 0.3697, 0.6166, 0.9539], ["O", "2i", 0.2136, 0.933, 0.6228], ["O", "2i", 0.2356, 0.6136, 0.8922], ["O", "2i", 0.4204, 0.3594, 0.9597], ["O", "2i", 0.4394, 0.9419, 0.3789], ["S", "2i", 0.307, 0.1321, 0.884]], "relaxed_in": "r²SCAN+rVV10", "starting_structure": "a measured one from the Crystallography Open Database"}, "ground_state": {"method": "r²SCAN+rVV10", "program": "our DFT code", "energy_above_hull_meV_per_atom": 179, "magnetic_order": "none"}, "notes_on_the_results": {"notes": ["The limits are from vacancies of C, H, O and S; interstitial C, H, O and S; the antisites C on H, C on O, C on S, H on C, H on O, H on S, O on C, O on H, O on S, S on C, S on H and S on O. Of the sites of C, H and O, only three each were calculated. Net charges are in brackets, with any spin. The elements' usual charges are no guide here, so each is taken with its electrons paired at growing charges of both signs, up to one that is too great for it, and beyond 4 only as far as its ions' full charges lead. Unpaired electrons are tried where one of those states has a level for them. A listed state needn't be the defect's stable one anywhere in the gap, and at a high charge may include carriers that the host traps beside it. A defect that rebuilds its bonds in a way that wasn't calculated may cost less, which would make a limit too hopeful. The supercell has 88 atoms, and its images lie 9.5 Å apart. There, at one mean-value k-point, away from Γ, VASP relaxed 380 defect structures with PBEsol, and then, with r²SCAN+rVV10, each defect's best at each charge that it held. A relaxation stops, often at its first step in the second functional, once it is predicted to gain under 4 meV more in the first or 8 meV in the second, and that gain is counted. One that runs out of steps may have up to 50 meV left. The size correction (after Kumagai and Oba) uses a static permittivity of 2.8 to 4.5 by axis.", "Aligned by the mean electrostatic potential, HSE06's valence-band top lies 0.36 eV below r²SCAN+rVV10's, and its conduction-band bottom 0.39 eV above r²SCAN+rVV10's, whose gap is 2.59 eV with the supercell's settings. The chemical potentials are bounded by the crystal's competing phases, calculated in our DFT code with r²SCAN+rVV10 at 0 K, and by H₂ and O₂ at 1000 K and 1 bar, with free energies from CODATA and the NIST-JANAF tables. Any lower form of its own formula is ignored. These energies put the crystal 179 meV per atom above its competing phases of other formulas, so it is taken as level with them, which narrows the chemical potentials' range or fixes them. No growth is in equilibrium with so unstable a crystal. Its own atoms' chemical potentials are on average 0.18 eV higher than those that are used, and one element's may be many times that, which could shift a limit either way.", "p-type limit: not settled, since the atoms didn't settle around one form of interstitial H (+) and S on C (2+) and the whole cell rearranged around O on C (2+), which might pin first. The structures that did settle put it at −0.28 eV or more, counted from the valence-band top into the gap. Only with the Fermi level at that value would interstitial H (+) cost nothing. This is with chemical potentials, counted from the elements at 0 K, of 0.00 eV for C, −0.56 eV for H, −2.08 eV for O and 0.00 eV for S, in equilibrium with elemental C, elemental S, solid H₂O from the Materials Project and solid CO₂ from the Materials Project. By these energies the crystal can't form from H₂ and O₂ at 1000 K and 1 bar (−0.71 eV for H and −1.10 eV for O), so the growth that needs the least of those gases is taken, whether or not it is the best. For p-type doping it is usually the worst.", "In that growth, with the Fermi level at the valence-band top, the formation energies, in the order in which the donors would pin it, are 0.28 eV for interstitial H (+), 0.59 eV for H on C (+), 0.88 eV for interstitial S (+, spin 1/2), 1.91 eV for interstitial S (2+), 0.98 eV for H on O (+), 4.44 eV for interstitial C (2+), 2.31 eV for S on H (+), 2.76 eV for the H vacancy (+), 3.32 eV for C on H (+), 4.07 eV for interstitial C (+, spin 1/2), 4.53 eV for C on O (+, spin 1/2) and 5.39 eV for O on H (+). Where a defect costs more at a greater charge, by these energies it never takes that charge with the Fermi level in the gap. For a lower form of interstitial C (2+), a lower form of C on H (+), C on O (2+) and C on S (2+) there is only a rough estimate from PBEsol, by which each would pin the Fermi level later. Interstitial H (+) has 1 O at 0.99 Å.", "n-type limit: 0.74 eV, counted from the conduction-band bottom into the gap. With the Fermi level there, the H vacancy (−) costs nothing. This is in the same growth.", "In that growth, with the Fermi level at the conduction-band bottom, the formation energies, in the order in which the acceptors would pin it, are −0.74 eV for the H vacancy (−), −0.68 eV for O on H (−), −0.40 eV for interstitial H (−), −0.34 eV for H on C (−), −0.32 eV for the C vacancy (2−), −0.13 eV for S on H (−), −0.02 eV for H on S (−), 0.41 eV for the C vacancy (−, spin 1/2), 0.59 eV for the O vacancy (−, spin 1/2), 1.57 eV for the O vacancy (2−), 1.69 eV for S on C (2−), 1.80 eV for C on O (2−), 1.38 eV for S on C (−, spin 1/2), 3.57 eV for C on S (2−), 3.62 eV for H on C (2−, spin 1/2), 5.43 eV for H on C (3−), 3.81 eV for interstitial C (2−), 2.33 eV for H on O (−), 2.42 eV for C on O (−, spin 1/2), 4.97 eV for C on H (2−, spin 1/2), 2.49 eV for C on S (−, spin 1/2), 2.68 eV for interstitial C (−, spin 1/2) and 4.04 eV for C on H (−). Where a defect costs more at a greater charge, by these energies it never takes that charge with the Fermi level in the gap. For the C vacancy (4−), the S vacancy (2−), a lower form of interstitial C (2−), interstitial O (2−), interstitial S (2−), a lower form of C on H (−), C on H (3−), a lower form of C on O (2−), a lower form of H on C (3−), a lower form of H on O (−), O on C (2−), S on H (3−) and S on O (2−) there is only a rough estimate from PBEsol, by which each would pin the Fermi level later. Around the H vacancy (−), its nearest O (at first 1.01 Å away) moves about 0.25 Å outwards.", "HSE06 often falls short in a gap this wide. DD-RSH-CAM, a hybrid whose exact exchange follows the crystal's screening in r²SCAN, puts the band edges 4.9 eV apart, by our DFT code and without spin–orbit coupling. In oxides that is often 0.5 eV or more too wide. With its edges in place of HSE06's, the same defects would give an n-type limit of 1.52 eV. In our tests on four oxides and nitrides, published n-type limits lay within about 0.2 eV of DD-RSH-CAM's, and three p-type ones between the two hybrids'.", "The C vacancy (2+), the C vacancy (+), the H vacancy (3+), the H vacancy (2+), the O vacancy (2+), the O vacancy (+), the S vacancy (2+), the S vacancy (+), interstitial C (4+), interstitial C (3+), interstitial H (3+), interstitial H (2+), interstitial O (2+), interstitial O (+), interstitial S (4+), interstitial S (3+), C on H (3+), C on H (2+), C on O (4+), C on O (3+), C on S (4+), H on C (3+), H on C (2+), H on O (3+), H on O (2+), H on S (+), O on C (4+), O on C (3+), O on H (3+), O on H (2+), O on S (2+), O on S (+), S on C (4+), S on C (3+), S on H (3+), S on H (2+), S on O (2+) and S on O (+) are left out, since each doesn't hold that charge here, and takes electrons from the valence band or from distant atoms. The H vacancy (3−), the H vacancy (2−), the O vacancy (4−), the O vacancy (3−), the S vacancy (4−), interstitial C (4−), interstitial C (3−), interstitial H (3−), interstitial H (2−), interstitial O (4−), interstitial S (4−), interstitial S (3−), C on H (5−), C on O (4−), C on O (3−), C on S (4−), C on S (3−), H on O (3−), H on O (2−), H on S (3−), O on C (4−), O on C (3−), O on H (3−), O on H (2−), O on S (2−), O on S (−), S on C (4−), S on C (3−), S on O (4−) and S on O (3−) are left out, since each doesn't hold that charge here, and gives electrons to the conduction band or to distant atoms. Whether a defect holds a charge was tested only in PBEsol or r²SCAN, so a state that is left out might be held with the Fermi level between r²SCAN's band edge and HSE06's. A hole or an electron in a wide orbital that is made of a band's own states is taken to move with that band's edge from r²SCAN to HSE06. The formation energies above include that change, which is 0.71 eV for S on H (+) and 0.39 eV for C on H (2−, spin 1/2).", "The remaining notes are on the crystal's structure and ground state.", "Its volume ends 7% smaller than in the measured structure from which it began. The calculation leaves out thermal and zero-point expansion."]}, "run_times": {"this_property": ["Our DFT code, r²SCAN single point, 2 runs (44 atoms): 6 s (24 k-points) and 16 s (96 k-points) on 16 vCPUs (AMD EPYC).", "Our DFT code, r²SCAN single point with band energies, 4 runs (44 atoms): from 10 s (54 k-points, bands at 4 k-points) to 16 s (24 k-points, bands at 46 k-points) on 16 vCPUs, summing to 53 s.", "Our DFT code, HSE06 single point with band energies (44 atoms, 30 k-points, bands at 2 k-points): 2.8 min on 32 vCPUs (Intel Xeon).", "Our DFT code, r²SCAN DFPT Γ-point phonons, permittivity and Born charges with their ground state (44 atoms, 36 k-points, further k-points of its own for the field's response): 2.4 min on 16 vCPUs (Intel Xeon).", "pydefect, finite-size charge corrections, 421 runs: 2 to 4 s each on 4 vCPUs, summing to 18 min.", "Our DFT code, r²SCAN DFPT permittivity and Born charges with their ground state (44 atoms, 36 k-points, further k-points of its own for the field's response): 31 s on 16 vCPUs (Intel Xeon).", "Our DFT code, RPA@r²SCAN dielectric matrix at one q-point with its ground state (44 atoms, 2 k-points, 1,810 empty bands, 150 eV screening cutoff): 1.7 min on 16 vCPUs (Intel Xeon).", "Our DFT code, DD-RSH-CAM single point (44 atoms, 30 k-points): 4.3 min on 32 vCPUs (Intel Xeon).", "Our DFT code, DD-RSH-CAM's screened stand-in single point with band energies (44 atoms, 30 k-points, bands at 2 k-points): 5.4 min on 32 vCPUs (Intel Xeon).", "Its runs, timed or not, include those on the perfect crystal, and any on an element, but not those behind its hull of competing phases."]}}